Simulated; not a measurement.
{"formula": "La3Cu2CoO9", "space_group": "P-3m1", "property": "lattice thermal conductivity", "of": {"temperature_K": 300}, "method": {"name": "harmonic phonons by finite displacements in r²SCAN+U", "program": "Our DFT code for the forces and phonopy 4.13 for the interpolation, with our own scripts for the force constants and sums", "known_error": "In our tests of r²SCAN, 11 of 136 crystals with a measured structure had an imaginary mode, and in 7 crystals whose lowest mode was at 20i to 73i cm⁻¹, VASP's lay within 9 cm⁻¹ of it."}, "notes": ["Its magnetic state has less symmetry than its space group, as has any distortion that comes with it, which can split modes, and where it makes two kinds of one named point, the softer is listed.", "The electrons are smeared by 0.15 eV, which weakens any anomaly that comes from the Fermi surface.", "r²SCAN can invent an imaginary mode in a magnetic metal: in our test it gave a stable ferromagnet (hcp Co) a large one, in two programs.", "The k-points can move a metal's low modes far: in our tests a denser mesh raised one by half in one metal, and made a large imaginary one real in another.", "The remaining notes are on the crystal's structure and ground state.", "r²SCAN binds monovalent Cu in oxides too weakly against divalent Cu and the metal, by about 0.1 eV for each Cu atom in our test against measurement. So it makes Cu₂O unstable against CuO and Cu, though the real one is stable.", "r²SCAN+U can choose the wrong magnetic order, or give one to a crystal that really has none."], "caution": "Some of these results are doubtful; see the notes after them.", "values": {"conductivity_W_per_m_K": null}, "structure": {"cell": {"a": 5.43, "c": 6.659}, "sites": [["La", "1a", 0, 0, 0], ["La", "2d", "1/3", "2/3", 0.3325], ["Cu", "2d", "1/3", "2/3", 0.8335], ["Co", "1b", 0, 0, 0.5], ["O", "3e", 0.5, 0, 0], ["O", "6i", 0.1637, 0.8363, 0.6643]], "relaxed_in": "r²SCAN+U (U = 2.3 eV on Co)", "starting_structure": "a calculated one from the Alexandria database"}, "ground_state": {"method": "r²SCAN+U", "program": "our DFT code", "energy_above_hull_meV_per_atom": 41, "magnetic_order": "antiferromagnetic"}, "notes_on_the_results": {"notes": ["No conductivity was calculated, since the Boltzmann equation needs every phonon to be real.", "The imaginary modes weren't calculated again with more k-points, although too few can make one where the bands are steep.", "There are imaginary modes at 6 of the 6 wavevectors that were calculated. The lowest calculated mode is 172i cm⁻¹ at A. It has 100% of its kinetic energy on O, and moves the atoms mostly perpendicular to c. O moves furthest. So the crystal, as calculated, would distort at 0 K, unless zero-point motion prevents it. Heat can make such a structure stable, which harmonic phonons can't show.", "The remaining notes are on the crystal's structure and ground state.", "In its magnetic order, a distortion strains the crystal by up to 0.7% and shifts atoms by up to 0.01 Å, which is averaged out in the structure that is given.", "The crystal comes out as a metal with its U, which suits insulators: a U favours moments, and an order of charges or orbitals that would open a gap can be missed."]}, "run_times": {"this_property": ["Our DFT code, r²SCAN+U single point, 130 runs (spin-polarised): from 37 s (30 atoms, 128 k-points) to 6.5 min (60 atoms, 64 k-points) on 16 vCPUs, summing to 6.4 h.", "phonopy, phonon spectrum and thermal properties from given force constants (15 atoms): 3 s on 4 vCPUs (AMD EPYC).", "phonopy, phonon density of states from given force constants (15 atoms): 2 s on 4 vCPUs (AMD EPYC).", "Together these used 103 vCPU-hours."]}}